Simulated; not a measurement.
{"formula": "InGa2Sb3", "space_group": "Cc", "property": "vacancy", "of": {"defect": "Ga vacancy", "site": ["Ga", "4a", 0.4995, 0.246, 0.9993], "charge": 0}, "method": {"name": "r²SCAN+rVV10 supercell, relaxed in a fixed cell", "program": "dft", "known_error": "In 25 pure metals the vacancy's energy was 0.3 eV from the measured one on average and up to 1.1 eV off, and five vacancies other than O's in compounds with a gap were 0.2 to 1.1 eV too low; no alloy or metallic compound was checked, and of magnetic compounds only two oxides, whose O vacancies were 0.3 and 0.9 eV too high."}, "notes": ["It is in a supercell of 60 atoms that repeats every 12.5 Å.", "In the compound the chemical potential of Ga is at most its element's, and wherever it is lower, the vacancy costs less by as much.", "This functional tends to spread holes that may really be localised, with a distortion and a deep level, and no starting structure was made to localise a single one.", "Only the neutral defect was calculated, though in a crystal with a gap a charged one may cost less.", "An element's sites are numbered in the order in which the structure lists them.", "The values leave out spin–orbit coupling.", "The remaining notes are on the crystal's structure and ground state.", "The ground state's two gaps alone don't show whether spin–orbit coupling has inverted the bands.", "With spin–orbit coupling a gap in r²SCAN+rVV10 is usually too narrow, unless the bands are inverted, so it needn't be nearer the real one than the gap without."], "caution": "Some of these results are doubtful; see the notes after them.", "structure": {"cell": {"a": 7.64, "b": 13.249, "c": 7.629, "beta": 109.3}, "sites": [["In", "4a", 0, 0.0855, 0], ["Ga", "4a", 0.0002, 0.4168, -0.0002], ["Ga", "4a", 0.4995, 0.246, 0.9993], ["Sb", "4a", 0.3652, 0.4079, 0.1119], ["Sb", "4a", 0.3684, 0.2412, 0.6294], ["Sb", "4a", 0.3898, 0.0817, 0.1312]], "relaxed_in": "r²SCAN+rVV10", "starting_structure": "a calculated one from the Alexandria database"}, "values": {"formation_energy_with_its_atom_put_in_its_element_eV": 2.06, "the_same_with_no_atom_moved_eV": 2.75, "element_as": "α-Ga (space group Cmce)", "change_of_net_moment_muB": null}, "ground_state": {"method": "r²SCAN+rVV10", "program": "dft", "energy_above_hull_meV_per_atom": 7, "magnetic_order": "none"}, "notes_on_the_results": {"notes": ["Of the sites that DFT relaxed, the cheapest is Ga2.", "Relaxing moves the nearest atoms: 4 Sb by 0.28 to 0.41 Å inwards.", "It has no moment in this cell, where both spins share an odd number of electrons equally, though a lone vacancy would have at least one unpaired. The crystal's gap in r²SCAN+rVV10 is 0.32 eV, and the vacancy leaves 3.0 holes in the valence band or near it. Electrons or holes crowd the band of so small a cell, and an estimate of that, 0.32 eV, has been taken off the energy. Even so, the vacancy's energy can lie 0.5 eV from a lone one's.", "A learned potential (PET-OMat) gave DFT its first guesses, and found no other low minimum by pushing the atoms around this vacancy. From the undistorted crystal, DFT reached the same energy. 16 further starting structures for DFT had a new bond between two of the vacancy's anions, or one anion moved into the empty site. Those gave no clearly lower form. Also relaxed: Ga1 from its first guess, 0.02 eV higher (its largest move is Sb's 0.42 Å and its shortest new contact is Sb–Sb at 3.55 Å); Ga1 from a starting structure with an anion in the empty site, 0.55 eV higher (its largest move is Sb's 2.27 Å, its shortest new contact is Sb–Sb at 2.87 Å and its highest filled level lies about 0.1 eV above the valence band); Ga2 from a starting structure with an anion in the empty site, 0.56 eV higher (its largest move is Sb's 2.27 Å, its shortest new contact is Sb–Sb at 2.87 Å and its highest filled level lies about 0.1 eV above the valence band); Ga1 from a starting structure with an anion in the empty site, 0.67 eV higher; Ga1 from a starting structure with an anion in the empty site, 0.72 eV higher; Ga2 from a starting structure with an anion in the empty site, 0.73 eV higher; Ga2 from a starting structure with an anion in the empty site, 0.75 eV higher; Ga1 from a starting structure with an anion in the empty site, 0.80 eV higher.", "The remaining notes are on the crystal's structure and ground state.", "In r²SCAN+rVV10, a gap as narrow as this crystal's is often half the real one, or less."]}, "run_times": {"this_property": ["The learned potential PET-OMat, relaxations of a supercell with a vacancy (59 atoms, 2 defect positions): 41 s on 16 vCPUs (AMD EPYC).", "r²SCAN+rVV10 relaxation in a fixed cell, 21 runs (6 k-points): from 36 s (59 atoms, 5 steps) to 4.8 min (59 atoms, 16 steps) on 16 vCPUs, summing to 40 min.", "r²SCAN+rVV10 single point, 45 runs: from 15 s (12 atoms, 120 k-points) to 5.0 min (59 atoms, 6 k-points, spin-polarised) on 16 vCPUs, summing to 95 min.", "r²SCAN+rVV10 single point (12 atoms, 30 k-points): 17 s on 4 vCPUs (Intel Xeon).", "Together these used 36 vCPU-hours.", "Its runs, timed or not, include those on the perfect crystal, but not any shared ones behind its element's energy."]}}